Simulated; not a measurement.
{"formula": "Li2SnF6", "space_group": "P4_2/mnm", "property": "band gap under pressure", "method": {"name": "r²SCAN, from cells of slightly less and more volume with the shape and atoms relaxed, at 0 K", "program": "dft", "known_error": "In our tests of r²SCAN on nine mostly stiff crystals without moments, the gap's dE/d ln V was on average 1.0 eV from the measured one and its dE/dP 7 meV per GPa, though a soft crystal's error per GPa can be many times that."}, "notes": ["The slopes leave out spin–orbit coupling, which can change them.", "The remaining notes are on the crystal's structure and ground state.", "The gap of a halide in r²SCAN is typically 25 to 35% too narrow, by our tests."], "values": {"gap_slope_with_pressure_meV_per_GPa": 33.8, "gap_slope_with_log_volume_eV": -1.86, "least_direct_gap_slope_with_log_volume_eV": -1.86, "hydrostatic_bulk_modulus_GPa": 55.1}, "structure": {"cell": {"a": 4.695, "c": 9.132}, "sites": [["Li", "4e", 0, 0, 0.3387], ["Sn", "2a", 0, 0, 0], ["F", "4f", 0.2982, 0.2982, 0], ["F", "8j", 0.3021, 0.3021, 0.3387]], "relaxed_in": "r²SCAN", "starting_structure": "a calculated one from the Materials Cloud three-dimensional crystals database, as copied in the data set Massive Atomic Diversity"}, "ground_state": {"method": "r²SCAN", "program": "dft", "energy_above_hull_meV_per_atom": 10, "band_gap_eV": 6.22, "band_gap_with_spin_orbit_eV": 6.22, "magnetic_order": "none"}, "notes_on_the_results": {"notes": ["With 2% less and more volume (steps of 0.02 in ln V), and the shape and atoms relaxed, the pressure changes by +1.17 and −1.04 GPa, which is a bulk modulus of 55.1 GPa. Each 1% of volume changes a by 0.34% and c by 0.33%.", "The r²SCAN gap changes by +39 meV when squeezed and by −36 meV when stretched, so dE/d ln V is −1.86 eV and dE/dP is 33.8 meV per GPa.", "The gap stays direct, so the least direct gap has nearly the same slope.", "The remaining notes are on the crystal's structure and ground state.", "The crystal lies 10 meV per atom above another structure of this formula, one from the Materials Project in space group P-31m."]}, "run_times": {"this_property": ["r²SCAN relaxation in a fixed cell, 5 runs (18 atoms, 192 k-points): from 6 s (1 step) to 12 s (4 steps) on 16 vCPUs (AMD EPYC), summing to 47 s.", "r²SCAN single point with band energies, 3 runs (18 atoms, 75 k-points, bands at 30 k-points): 8 to 9 s each on 4 vCPUs (AMD EPYC), summing to 26 s.", "Together these used 14 vCPU-minutes."]}}